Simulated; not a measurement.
{"formula": "C10H12CoNO7P", "space_group": "P-1", "property": "band gap and magnetic moments under pressure", "method": {"name": "r²SCAN+rVV10, from cells of slightly less and more volume with the shape and atoms relaxed, at 0 K", "program": "dft", "known_error": "In our tests of r²SCAN on nine mostly stiff crystals without moments, the gap's dE/d ln V was on average 1.0 eV from the measured one and its dE/dP 7 meV per GPa, though a soft crystal's error per GPa can be many times that, and those tests say nothing of a magnet's slopes."}, "notes": ["Its molecules, chains or layers are only weakly bound to one another, so the modulus, and any slope per GPa, is rough.", "The remaining notes are on the crystal's structure and ground state.", "Without a U, the gap in r²SCAN+rVV10 of a compound with moments on an open d shell can be several times too narrow.", "r²SCAN+rVV10 can choose the wrong magnetic order, or give one to a crystal that really has none."], "structure": {"cell": {"a": 5.292, "b": 5.584, "c": 20.341, "alpha": 95.33, "beta": 94.11, "gamma": 108.05}, "sites": [["N", "2i", 0.1992, 0.1366, 0.2996], ["H", "2i", 0.0687, 0.8631, 0.8106], ["H", "2i", 0.0881, 0.4604, 0.3142], ["H", "2i", 0.1282, 0.8105, 0.6578], ["H", "2i", 0.2177, 0.7855, 0.269], ["H", "2i", 0.1999, 0.6357, 0.9002], ["H", "2i", 0.2239, 0.098, 0.0162], ["H", "2i", 0.2789, 0.3334, 0.7869], ["H", "2i", 0.3796, 0.8374, 0.5676], ["H", "2i", 0.4255, 0.8849, 0.4319], ["H", "2i", 0.5027, 0.1141, 0.2433], ["H", "2i", 0.4081, 0.1085, 0.877], ["H", "2i", 0.4251, 0.6012, 0.7026], ["Co", "2i", 0.1308, 0.2007, 0.5633], ["C", "2i", -0.0017, 0.5711, 0.8752], ["C", "2i", 0.0761, 0.3021, 0.1745], ["C", "2i", 0.1137, 0.8874, 0.3004], ["C", "2i", 0.0809, 0.2953, 0.339], ["C", "2i", 0.1043, 0.7937, 0.0582], ["C", "2i", 0.1872, 0.646, 0.1073], ["C", "2i", 0.3347, 0.3877, 0.2071], ["C", "2i", 0.419, 0.2592, 0.2629], ["C", "2i", 0.4484, 0.7273, 0.1382], ["C", "2i", 0.5205, 0.6, 0.1878], ["P", "2i", 0.2481, 0.4025, 0.4236], ["O", "2i", 0.0702, 0.2261, 0.6681], ["O", "2i", 0.1266, 0.2691, 0.9689], ["O", "2i", 0.1476, 0.1701, 0.4615], ["O", "2i", 0.165, 0.6306, 0.4478], ["O", "2i", 0.2946, 0.9981, 0.0478], ["O", "2i", 0.4069, 1.0147, 0.584], ["O", "2i", 0.4519, 0.5305, 0.5808]], "relaxed_in": "r²SCAN+rVV10", "starting_structure": "a measured one from the Crystallography Open Database"}, "values": {"gap_slope_with_pressure_meV_per_GPa": -127, "gap_slope_with_log_volume_eV": 2.71, "least_direct_gap_slope_with_log_volume_eV": 2.72, "log_moment_slope_with_log_volume": 0.0, "hydrostatic_bulk_modulus_GPa": 21.4}, "ground_state": {"method": "r²SCAN+rVV10", "program": "dft", "energy_above_hull_meV_per_atom": 170, "band_gap_eV": 1.03, "magnetic_order": "antiferromagnetic"}, "notes_on_the_results": {"notes": ["With 2% less and more volume (steps of 0.02 in ln V), and the shape and atoms relaxed, in the same magnetic order, the pressure changes by +0.48 and −0.38 GPa, which is a bulk modulus of 21.4 GPa. Each 1% of volume changes a by 0.17%, b by 0.12% and c by 0.60%, and the angles too.", "The r²SCAN+rVV10 gap changes by −57 meV when squeezed and by +52 meV when stretched, so dE/d ln V is 2.71 eV and dE/dP is −126.6 meV per GPa.", "The gap stays direct, so the least direct gap has nearly the same slope.", "The integral of the spin density's size, which is 0.09 μB per atom, changes by 0.00% when squeezed and by 0.00% when stretched, so d ln m/d ln V is 0.00."]}, "run_times": {"this_property": ["r²SCAN+rVV10 relaxation in a fixed cell, 11 runs (128 atoms, 36 k-points, spin-polarised): from 2.3 min (5 steps) to 5.6 min (9 steps) on 16 vCPUs (AMD EPYC), summing to 43 min.", "r²SCAN+rVV10 single point with band energies, 3 runs (128 atoms, 36 k-points, bands at 30 k-points, spin-polarised): 76 s to 1.9 min each on 16 vCPUs (AMD EPYC), summing to 4.8 min.", "Together these used 13 vCPU-hours."]}}